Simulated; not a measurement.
{"formula": "RuO2", "space_group": "P4_2/mnm", "property": "relaxed structure and ground state", "method": {"name": "PBE", "program": "dft", "in_general": "The crystal is relaxed with density functional theory in a plane-wave PAW code, using PBE, a GGA functional, with spin. DFT starts from a learned potential's guess (PET-MAD or PET-OMat) where that lies near the starting structure, and from the starting structure too where the guess goes far. A few collinear magnetic orders are tried wherever a moment survives, and the relaxation keeps the starting symmetry unless such an order lowers it. All this is at 0 K, for perfectly ordered crystals, without zero-point energy, spin–orbit coupling, a Hubbard U or long-range dispersion forces."}, "values": {"volume_Å3_per_atom": 10.63, "density_g_per_cm3": 6.93, "formation_energy_eV_per_atom": -1.022, "band_gap_eV": 0.0, "magnetic_order": "none"}, "structure": {"cell": {"a": 4.522, "c": 3.12}, "sites": [["Ru", "2a", 0, 0, 0], ["O", "4f", 0.3057, 0.3057, 0]], "relaxed_in": "PBE", "starting_structure": "a measured one from the Crystallography Open Database", "before_relaxation": {"space_group": "P4_2/mnm", "cell": {"a": 4.492, "c": 3.107}, "sites": [["Ru", "2a", 0, 0, 0], ["O", "4f", 0.3058, 0.3058, 0]]}}, "measured": ["Measured at an unlisted temperature: a = 4.492 Å and c = 3.107 Å (Baur and Khan, Acta Crystallographica B, 1971; COD 9007541). The relaxed volume is 1.8% larger. In the measured cell, the relaxed fractional coordinates put every atom within 0.01 Å of its measured place."], "notes_on_the_results": {"notes": ["Relaxed RuO₂: space group P4_2/mnm, 6 atoms in the primitive cell, 10.63 Å³ per atom, 6.93 g/cm³", "Neighbours: Ru has 6 O (2 at 1.95 and 4 at 1.99 Å) [RuO₆ octahedron, angles 77 to 103°]. O has 3 Ru (1 at 1.95 and 2 at 1.99 Å). The shortest Ru–Ru distance is 3.12 Å.", "Formation energy: −1.022 eV per atom, from hcp Ru (space group P6_3/mmc) and O₂ molecules.", "Magnetism: no moments. No lower state came from starting with parallel or opposed spins.", "Band gap (PBE): none, so it is a metal. The density of states at the Fermi level, averaged over about 0.1 eV, is 0.59 per eV per atom."]}, "run_times": {"this_calculation": ["PBE single point, 13 runs: from 2 s (6 atoms, 300 k-points, light settings) to 30 s (12 atoms, 160 k-points, spin-polarised, light settings) on 4 vCPUs, summing to 1.9 min.", "PBE relaxation, 2 runs (6 atoms): 15 s (588 k-points, 5 steps) and 19 s (1,408 k-points, 4 steps) on 4 vCPUs.", "PBE single point with band energies (6 atoms, 648 k-points, bands at 312 k-points): 9 s on 4 vCPUs (Intel Xeon).", "Together these used 10 vCPU-minutes."]}}